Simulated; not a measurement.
{"formula": "LaRhPdSn", "space_group": "P-3m1", "property": "band gap", "method": {"name": "HSE06, without phonons or spin–orbit coupling", "program": "dft", "known_error": "In our tests HSE06 closed several narrow gaps, of up to 0.3 eV, and an optical one of 0.75 eV. A zero can also be false where the real crystal has a lower symmetry."}, "structure": {"cell": {"a": 4.586, "c": 9.549}, "sites": [["La", "2d", "1/3", "2/3", 0.2406], ["Rh", "2d", "1/3", "2/3", 0.9318], ["Pd", "2d", "1/3", "2/3", 0.5703], ["Sn", "1a", 0, 0, 0], ["Sn", "1b", 0, 0, 0.5]], "relaxed_in": "r²SCAN", "starting_structure": "a calculated one from the Open Quantum Materials Database"}, "values": {"band_gap_eV": 0.0, "band_gap_with_spin_orbit_eV": null}, "ground_state": {"method": "r²SCAN", "program": "dft", "energy_above_hull_meV_per_atom": 43, "band_gap_eV": 0.0, "band_gap_with_spin_orbit_eV": 0.0, "magnetic_order": "none"}, "notes_on_the_results": {"notes": ["HSE06 with spin–orbit coupling wasn't run, since so plain a metal would have no gap with it either."]}, "run_times": {"this_property": ["HSE06 single point with band energies (8 atoms, 108 k-points, bands at 6 k-points): 38 s on 16 vCPUs (AMD EPYC)."]}}